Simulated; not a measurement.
{"material": "amorphous Zn₀.₉Si₀.₁O₁.₁ on 4H-SiC", "family": "amorphous insulators on GaN and silicon carbide", "design": {"channel": "4H-SiC", "host": "Zn", "guest": "Si", "share": 0.1, "nitrogen": 0}, "what": "one periodic stack of amorphous Zn₀.₉Si₀.₁O₁.₁ and 4H-SiC(0001), with two interfaces", "formula": "Zn55C120H24O79Si126", "method": "Quenched from the melt with the learned potential PET-MAD, and partly relaxed in r²SCAN with the channel's inner planes held. The barriers use this stack's line-up, HSE06 edges for the channel, and dielectric-dependent PBE0 edges for the vibrating glass. The channel is two mirrored halves, whose backs are capped with hydrogen and face each other across a gap.", "check_against_measurements": {"summary": "Barriers for holes were compared with 18 photoemission values from three groups, mostly of simple oxides on GaN. A change of insulator within one group's values was 0.63 eV off, against 1.03 eV for predicting no change, but among the metal oxides alone it was hardly better than predicting no change. Barriers for electrons failed the same check (1.6 eV off, no better than no change), and oxynitrides, the interface's own dipole and the other properties are unchecked.", "properties": {"barrier for holes": {"bar": "missed, with an error in a change of 0.63 eV, where 0.5 was allowed and predicting no change gives 1.03", "least_change_taken_as_resolved": "0.65 eV"}}, "failed": {"barrier for electrons": "an error in a change of 1.63 eV, against a bar of 0.50 and 1.60 for predicting no change"}}, "known_limit": "Against 12 measured cases on GaN and SiC, ten of this method's conduction edges were within about 0.8 eV, as often high as low. MgO's was about 3 eV too low, and that of an oxide of Al and Ti 1.5 eV too high. So a change in the barrier for electrons between insulators was no better than predicting none.", "caveats": ["By our own rule, a cell is partly crystallised if its cations' strongest Bragg peak is over half a perfect crystal's. Glassy ones have 0.15 to 0.4 of it, and some lie between.", "The hybrid's gaps of these glasses can miss those of real films by about 2 eV either way. Silica's is 9.9 eV against a measured 8.9 (Afanas'ev and Stesmans, 2000), and MgO's barriers on GaN are 2.3 eV for holes and 0.1 for electrons, against a measured 1.2 and 2.8 (Supardan and colleagues, 2019)."], "quench_ps": 14.7, "partly_crystallised": false, "strongest_bragg_peak_of_the_cations": 0.195, "barriers_ev": {"electrons": -1.15, "holes": 1.76}, "r2scan_gap_at_one_k_point_ev": 1.784, "largest_force_left_ev_angstrom": 0.122, "structure_from_learned_potential": {"lattice_angstrom": [[9.228, 5.328, 0.0], [-9.228, 5.328, 0.0], [0.0, 0.0, 48.439]], "sites_fractional": [["Si", 0.0007, 0.5041, 0.5655], ["Si", 0.1683, 0.8369, 0.5659], ["Si", 0.0032, 0.0043, 0.5658], ["Si", 0.1674, 0.3355, 0.5642], ["Si", 0.3338, 0.6698, 0.5658], ["Si", 0.3371, 0.1719, 0.5668], ["Si", 0.5021, 0.5091, 0.5663], ["Si", 0.6673, 0.8397, 0.5653], ["Si", 0.5003, 0.0026, 0.567], ["Si", 0.6694, 0.3355, 0.5661], ["Si", 0.8351, 0.6703, 0.5646], ["Si", 0.8357, 0.1714, 0.5662], ["C", 0.1678, 0.6704, 0.5527], ["C", 0.3351, 0.0042, 0.5534], ["C", 0.1699, 0.169, 0.5528], ["C", 0.3346, 0.5036, 0.5526], ["C", 0.4999, 0.8368, 0.553], ["C", 0.5028, 0.3396, 0.5541], ["C", 0.6683, 0.6721, 0.5527], ["C", 0.8362, 0.0049, 0.5529], ["C", 0.6673, 0.1683, 0.5534], ["C", 0.8333, 0.5021, 0.5525], ["C", 0.0023, 0.8373, 0.5528], ["C", 0.0006, 0.3369, 0.5524], ["Si", 0.1669, 0.6673, 0.5139], ["Si", 0.3336, 0.0006, 0.5142], ["Si", 0.1672, 0.1665, 0.5138], ["Si", 0.3337, 0.5008, 0.5137], ["Si", 0.4998, 0.8341, 0.514], ["Si", 0.5004, 0.3345, 0.5143], ["Si", 0.6666, 0.6674, 0.5138], ["Si", 0.8339, 0.001, 0.5139], ["Si", 0.6666, 0.1666, 0.5141], ["Si", 0.8331, 0.5, 0.5137], ["Si", 0.0006, 0.8342, 0.5138], ["Si", 0.9997, 0.3338, 0.5137], ["C", 0.1667, 0.5, 0.5009], ["C", 0.3333, 0.8333, 0.5009], ["C", 0.1667, 1.0, 0.5009], ["C", 0.3333, 0.3333, 0.5009], ["C", 0.5, 0.6667, 0.5009], ["C", 0.5, 0.1667, 0.5009], ["C", 0.6667, 0.5, 0.5009], ["C", 0.8333, 0.8333, 0.5009], ["C", 0.6667, 1.0, 0.5009], ["C", 0.8333, 0.3333, 0.5009], ["C", 0.0, 0.6667, 0.5009], ["C", 0.0, 0.1667, 0.5009], ["Si", 0.1667, 0.5, 0.4618], ["Si", 0.3333, 0.8333, 0.4618], ["Si", 0.1667, 1.0, 0.4618], ["Si", 0.3333, 0.3333, 0.4618], ["Si", 0.5, 0.6667, 0.4618], ["Si", 0.5, 0.1667, 0.4618], ["Si", 0.6667, 0.5, 0.4618], ["Si", 0.8333, 0.8333, 0.4618], ["Si", 0.6667, 1.0, 0.4618], ["Si", 0.8333, 0.3333, 0.4618], ["Si", 0.0, 0.6667, 0.4618], ["Si", 0.0, 0.1667, 0.4618], ["C", 0.1667, 0.6667, 0.4488], ["C", 0.3333, 0.0, 0.4488], ["C", 0.1667, 0.1667, 0.4488], ["C", 0.3333, 0.5, 0.4488], ["C", 0.5, 0.8333, 0.4488], ["C", 0.5, 0.3333, 0.4488], ["C", 0.6667, 0.6667, 0.4488], ["C", 0.8333, 0.0, 0.4488], ["C", 0.6667, 0.1667, 0.4488], ["C", 0.8333, 0.5, 0.4488], ["C", 0.0, 0.8333, 0.4488], ["C", 0.0, 0.3333, 0.4488], ["Si", 0.1667, 0.6667, 0.4098], ["Si", 0.3333, 0.0, 0.4098], ["Si", 0.1667, 0.1667, 0.4098], ["Si", 0.3333, 0.5, 0.4098], ["Si", 0.5, 0.8333, 0.4098], ["Si", 0.5, 0.3333, 0.4098], ["Si", 0.6667, 0.6667, 0.4098], ["Si", 0.8333, 0.0, 0.4098], ["Si", 0.6667, 0.1667, 0.4098], ["Si", 0.8333, 0.5, 0.4098], ["Si", 0.0, 0.8333, 0.4098], ["Si", 0.0, 0.3333, 0.4098], ["C", 1.0, 0.5, 0.3969], ["C", 0.1667, 0.8333, 0.3969], ["C", 0.0, 0.0, 0.3969], ["C", 0.1667, 0.3333, 0.3969], ["C", 0.3333, 0.6667, 0.3969], ["C", 0.3333, 0.1667, 0.3969], ["C", 0.5, 0.5, 0.3969], ["C", 0.6667, 0.8333, 0.3969], ["C", 0.5, 1.0, 0.3969], ["C", 0.6667, 0.3333, 0.3969], ["C", 0.8333, 0.6667, 0.3969], ["C", 0.8333, 0.1667, 0.3969], ["Si", 1.0, 0.5, 0.3578], ["Si", 0.1667, 0.8333, 0.3578], ["Si", 0.0, 0.0, 0.3578], ["Si", 0.1667, 0.3333, 0.3578], ["Si", 0.3333, 0.6667, 0.3578], ["Si", 0.3333, 0.1667, 0.3578], ["Si", 0.5, 0.5, 0.3578], ["Si", 0.6667, 0.8333, 0.3578], ["Si", 0.5, 1.0, 0.3578], ["Si", 0.6667, 0.3333, 0.3578], ["Si", 0.8333, 0.6667, 0.3578], ["Si", 0.8333, 0.1667, 0.3578], ["C", 0.1667, 0.6667, 0.3448], ["C", 0.3333, 0.0, 0.3448], ["C", 0.1667, 0.1667, 0.3448], ["C", 0.3333, 0.5, 0.3448], ["C", 0.5, 0.8333, 0.3448], ["C", 0.5, 0.3333, 0.3448], ["C", 0.6667, 0.6667, 0.3448], ["C", 0.8333, 0.0, 0.3448], ["C", 0.6667, 0.1667, 0.3448], ["C", 0.8333, 0.5, 0.3448], ["C", 0.0, 0.8333, 0.3448], ["C", 0.0, 0.3333, 0.3448], ["H", 0.1667, 0.6667, 0.3227], ["H", 0.3333, 0.0, 0.3227], ["H", 0.1667, 0.1667, 0.3227], ["H", 0.3333, 0.5, 0.3227], ["H", 0.5, 0.8333, 0.3227], ["H", 0.5, 0.3333, 0.3227], ["H", 0.6667, 0.6667, 0.3227], ["H", 0.8333, 0.0, 0.3227], ["H", 0.6667, 0.1667, 0.3227], ["H", 0.8333, 0.5, 0.3227], ["H", 0.0, 0.8333, 0.3227], ["H", 0.0, 0.3333, 0.3227], ["Si", 0.9924, 0.4979, 0.0005], ["Si", 0.1643, 0.834, 0.999], ["Si", 0.9975, 0.0019, 0.9989], ["Si", 0.1652, 0.3383, 0.0001], ["Si", 0.3286, 0.6675, 0.9996], ["Si", 0.3343, 0.1679, 0.0007], ["Si", 0.4989, 0.5048, 0.9999], ["Si", 0.6646, 0.8342, 0.9991], ["Si", 0.4967, 0.0059, 0.9995], ["Si", 0.6599, 0.3327, 0.001], ["Si", 0.8306, 0.6681, 0.9995], ["Si", 0.8316, 0.1666, 0.0], ["C", 0.1618, 0.6657, 0.0125], ["C", 0.3297, 0.9999, 0.0134], ["C", 0.1658, 0.169, 0.012], ["C", 0.332, 0.5034, 0.0129], ["C", 0.497, 0.8361, 0.0115], ["C", 0.4968, 0.3362, 0.0135], ["C", 0.6657, 0.6693, 0.013], ["C", 0.8312, 1.0, 0.0126], ["C", 0.665, 0.1681, 0.013], ["C", 0.8283, 0.5, 0.013], ["C", 0.9983, 0.8352, 0.012], ["C", 0.9974, 0.3342, 0.0132], ["Si", 0.1659, 0.6665, 0.0517], ["Si", 0.3325, 0.9996, 0.052], ["Si", 0.1665, 0.1669, 0.0516], ["Si", 0.3332, 0.5007, 0.0519], ["Si", 0.4995, 0.8339, 0.0513], ["Si", 0.4995, 0.3341, 0.0522], ["Si", 0.6668, 0.6673, 0.0518], ["Si", 0.8329, 0.9996, 0.0517], ["Si", 0.6664, 0.1667, 0.052], ["Si", 0.8325, 0.5, 0.052], ["Si", 0.9997, 0.8338, 0.0514], ["Si", 0.9996, 0.3335, 0.052], ["C", 0.1667, 0.5, 0.0649], ["C", 0.3333, 0.8333, 0.0649], ["C", 0.1667, 1.0, 0.0649], ["C", 0.3333, 0.3333, 0.0649], ["C", 0.5, 0.6667, 0.0649], ["C", 0.5, 0.1667, 0.0649], ["C", 0.6667, 0.5, 0.0649], ["C", 0.8333, 0.8333, 0.0649], ["C", 0.6667, 1.0, 0.0649], ["C", 0.8333, 0.3333, 0.0649], ["C", 0.0, 0.6667, 0.0649], ["C", 0.0, 0.1667, 0.0649], ["Si", 0.1667, 0.5, 0.104], ["Si", 0.3333, 0.8333, 0.104], ["Si", 0.1667, 1.0, 0.104], ["Si", 0.3333, 0.3333, 0.104], ["Si", 0.5, 0.6667, 0.104], ["Si", 0.5, 0.1667, 0.104], ["Si", 0.6667, 0.5, 0.104], ["Si", 0.8333, 0.8333, 0.104], ["Si", 0.6667, 1.0, 0.104], ["Si", 0.8333, 0.3333, 0.104], ["Si", 0.0, 0.6667, 0.104], ["Si", 0.0, 0.1667, 0.104], ["C", 0.1667, 0.6667, 0.117], ["C", 0.3333, 0.0, 0.117], ["C", 0.1667, 0.1667, 0.117], ["C", 0.3333, 0.5, 0.117], ["C", 0.5, 0.8333, 0.117], ["C", 0.5, 0.3333, 0.117], ["C", 0.6667, 0.6667, 0.117], ["C", 0.8333, 0.0, 0.117], ["C", 0.6667, 0.1667, 0.117], ["C", 0.8333, 0.5, 0.117], ["C", 0.0, 0.8333, 0.117], ["C", 0.0, 0.3333, 0.117], ["Si", 0.1667, 0.6667, 0.1559], ["Si", 0.3333, 0.0, 0.1559], ["Si", 0.1667, 0.1667, 0.1559], ["Si", 0.3333, 0.5, 0.1559], ["Si", 0.5, 0.8333, 0.1559], ["Si", 0.5, 0.3333, 0.1559], ["Si", 0.6667, 0.6667, 0.1559], ["Si", 0.8333, 0.0, 0.1559], ["Si", 0.6667, 0.1667, 0.1559], ["Si", 0.8333, 0.5, 0.1559], ["Si", 0.0, 0.8333, 0.1559], ["Si", 0.0, 0.3333, 0.1559], ["C", 1.0, 0.5, 0.1688], ["C", 0.1667, 0.8333, 0.1688], ["C", 0.0, 0.0, 0.1688], ["C", 0.1667, 0.3333, 0.1688], ["C", 0.3333, 0.6667, 0.1688], ["C", 0.3333, 0.1667, 0.1688], ["C", 0.5, 0.5, 0.1688], ["C", 0.6667, 0.8333, 0.1688], ["C", 0.5, 1.0, 0.1688], ["C", 0.6667, 0.3333, 0.1688], ["C", 0.8333, 0.6667, 0.1688], ["C", 0.8333, 0.1667, 0.1688], ["Si", 1.0, 0.5, 0.2079], ["Si", 0.1667, 0.8333, 0.2079], ["Si", 0.0, 0.0, 0.2079], ["Si", 0.1667, 0.3333, 0.2079], ["Si", 0.3333, 0.6667, 0.2079], ["Si", 0.3333, 0.1667, 0.2079], ["Si", 0.5, 0.5, 0.2079], ["Si", 0.6667, 0.8333, 0.2079], ["Si", 0.5, 1.0, 0.2079], ["Si", 0.6667, 0.3333, 0.2079], ["Si", 0.8333, 0.6667, 0.2079], ["Si", 0.8333, 0.1667, 0.2079], ["C", 0.1667, 0.6667, 0.2209], ["C", 0.3333, 0.0, 0.2209], ["C", 0.1667, 0.1667, 0.2209], ["C", 0.3333, 0.5, 0.2209], ["C", 0.5, 0.8333, 0.2209], ["C", 0.5, 0.3333, 0.2209], ["C", 0.6667, 0.6667, 0.2209], ["C", 0.8333, 0.0, 0.2209], ["C", 0.6667, 0.1667, 0.2209], ["C", 0.8333, 0.5, 0.2209], ["C", 0.0, 0.8333, 0.2209], ["C", 0.0, 0.3333, 0.2209], ["H", 0.1667, 0.6667, 0.243], ["H", 0.3333, 0.0, 0.243], ["H", 0.1667, 0.1667, 0.243], ["H", 0.3333, 0.5, 0.243], ["H", 0.5, 0.8333, 0.243], ["H", 0.5, 0.3333, 0.243], ["H", 0.6667, 0.6667, 0.243], ["H", 0.8333, 0.0, 0.243], ["H", 0.6667, 0.1667, 0.243], ["H", 0.8333, 0.5, 0.243], ["H", 0.0, 0.8333, 0.243], ["H", 0.0, 0.3333, 0.243], ["Zn", 0.1613, 0.6751, 0.6185], ["O", 0.55, 0.7023, 0.6484], ["Zn", 0.1468, 0.4958, 0.9462], ["O", 0.052, 0.186, 0.6577], ["O", 0.7545, 0.0316, 0.822], ["Zn", 0.8623, 0.6712, 0.8868], ["O", 0.4611, 0.7564, 0.8538], ["O", 0.4714, 0.8153, 0.9171], ["Zn", 0.3591, 0.6767, 0.6689], ["O", 0.4807, 0.1445, 0.8215], ["Zn", 0.4975, 0.0498, 0.7372], ["Zn", 0.2436, 0.4833, 0.6217], ["O", 0.2979, 0.538, 0.6989], ["Zn", 0.8837, 0.9374, 0.8808], ["Zn", 0.7265, 0.9269, 0.7874], ["Zn", 0.1748, 0.183, 0.9506], ["Zn", 0.3306, 0.3102, 0.7473], ["O", 0.1287, 0.6553, 0.9198], ["O", 0.3592, 0.4261, 0.6458], ["O", 0.4056, 0.509, 0.9125], ["O", 0.8431, 0.1771, 0.6001], ["O", 0.8626, 0.2823, 0.8422], ["Zn", 0.3599, 0.7701, 0.7701], ["Zn", 0.8899, 0.8723, 0.7364], ["O", 0.2477, 0.0195, 0.6559], ["Zn", 0.1501, 0.4802, 0.7304], ["O", 0.8015, 0.0291, 0.9067], ["Zn", 0.727, 0.7555, 0.6778], ["O", 0.485, 0.3084, 0.9246], ["O", 0.6404, 0.3222, 0.967], ["Zn", 0.9526, 0.218, 0.8915], ["O", 0.4039, 0.8651, 0.6545], ["Zn", 0.826, 0.8315, 0.6153], ["O", 0.8374, 0.6749, 0.5983], ["O", 0.366, 0.6236, 0.7942], ["Zn", 0.1721, 0.4409, 0.7913], ["Zn", 0.2919, 0.6458, 0.8325], ["O", 0.5396, 0.2309, 0.6599], ["O", 0.0381, 0.2332, 0.8081], ["O", 0.6771, 0.3345, 0.6002], ["Zn", 0.5603, 0.8902, 0.6265], ["O", 0.7295, 0.3964, 0.7144], ["O", 0.9993, 0.0155, 0.9648], ["O", 0.6392, 0.506, 0.6405], ["O", 0.9892, 0.3854, 0.911], ["O", 0.4205, 0.339, 0.8735], ["O", 0.3476, 0.1731, 0.6007], ["O", 0.2473, 0.1464, 0.7709], ["O", 0.3557, 0.0274, 0.9229], ["O", 0.4016, 0.9659, 0.7691], ["Zn", 0.7644, 0.2428, 0.6299], ["Zn", 0.4508, 0.2102, 0.8544], ["Zn", 0.3644, 0.0942, 0.79], ["O", 0.8722, 0.3807, 0.7584], ["Zn", 0.6639, 0.3281, 0.8968], ["Zn", 0.3272, 0.8396, 0.9401], ["O", 0.7882, 0.7571, 0.858], ["O", 0.1706, 0.5634, 0.649], ["Si", 0.48, 0.1604, 0.9443], ["O", 0.1976, 0.5521, 0.8744], ["Zn", 0.0724, 0.0059, 0.6516], ["Zn", 0.7183, 0.9817, 0.7341], ["Zn", 0.6844, 0.4261, 0.6761], ["O", 0.3454, 0.1694, 0.9665], ["O", 0.7076, 0.0675, 0.6525], ["Zn", 0.7115, 0.5448, 0.7344], ["Zn", 0.4953, 0.6765, 0.9441], ["Zn", 0.6476, 0.1388, 0.8351], ["O", 0.4989, 0.5262, 0.6002], ["Zn", 0.5092, 0.2961, 0.6244], ["O", 0.8342, 0.1653, 0.9664], ["O", 0.5061, 0.5191, 0.9663], ["Zn", 0.006, 0.1755, 0.6181], ["Zn", 0.6522, 0.5006, 0.9456], ["Zn", 0.3958, 0.6602, 0.889], ["Zn", 0.5537, 0.0596, 0.6739], ["O", 0.6498, 0.5793, 0.6961], ["O", 0.6652, 0.8341, 0.9652], ["Si", 0.0695, 0.544, 0.8931], ["O", 0.7045, 0.1491, 0.725], ["O", 0.2107, 0.2125, 0.9116], ["Zn", 0.0579, 0.7025, 0.7282], ["Zn", 0.4596, 0.5156, 0.7097], ["O", 0.3235, 0.2921, 0.7051], ["Si", 0.3782, 0.3469, 0.9051], ["O", 0.9675, 0.3759, 0.7077], ["O", 0.166, 0.3453, 0.9661], ["O", 0.8405, 0.4221, 0.6521], ["O", 0.0016, 0.0062, 0.5999], ["O", 0.8604, 0.559, 0.8086], ["Zn", 0.8207, 0.9969, 0.9455], ["Zn", 0.5961, 0.0141, 0.9027], ["Zn", 0.0108, 0.5088, 0.6754], ["O", 0.1639, 0.8263, 0.9654], ["Zn", 0.8089, 0.6851, 0.8213], ["O", 0.3291, 0.6669, 0.5996], ["Zn", 0.0708, 0.155, 0.7739], ["O", 0.991, 0.8667, 0.9022], ["O", 0.9608, 0.5679, 0.8731], ["Zn", 0.2165, 0.3429, 0.6778], ["O", 0.1632, 0.3271, 0.5977], ["O", 0.4975, 0.0019, 0.601], ["O", 0.7678, 0.5163, 0.9136], ["O", 0.4086, 0.0226, 0.7023], ["O", 0.6339, 0.1831, 0.9268], ["O", 0.9779, 0.4882, 0.9661], ["Zn", 0.1785, 0.0001, 0.9105], ["Si", 0.8226, 0.327, 0.7276], ["Zn", 0.9408, 0.4884, 0.836], ["O", 0.1111, 0.5535, 0.8132], ["O", 0.8715, 0.8846, 0.6526], ["O", 0.4852, 0.0259, 0.9661], ["O", 0.6684, 0.8451, 0.599], ["O", 0.1598, 0.6446, 0.7526], ["O", 0.8296, 0.6605, 0.9657], ["Si", 0.5171, 0.5488, 0.6341], ["O", 0.9965, 0.5121, 0.5991], ["Zn", 0.6303, 0.7784, 0.84], ["O", 0.1715, 0.8381, 0.6001], ["Zn", 0.9844, 0.5541, 0.7801], ["Zn", 0.3311, 0.9977, 0.621], ["Zn", 0.2517, 0.8661, 0.6792], ["Zn", 0.8318, 0.5228, 0.6197], ["Zn", 0.3747, 0.1743, 0.6849], ["O", 0.5197, 0.4972, 0.7487], ["Zn", 0.8564, 0.0567, 0.6732], ["O", 0.1757, 0.3572, 0.7562], ["Zn", 0.9908, 0.677, 0.9447], ["Zn", 0.8152, 0.3122, 0.946], ["O", 0.804, 0.9242, 0.7046], ["O", 0.5746, 0.8332, 0.7576], ["O", 0.8857, 0.0112, 0.7604], ["O", 0.6832, 0.7397, 0.8037], ["Si", 0.9164, 0.1706, 0.8318], ["O", 0.3218, 0.6631, 0.9652], ["O", 0.5929, 0.1578, 0.8735], ["O", 0.8977, 0.708, 0.744], ["O", 0.0798, 0.7046, 0.6901], ["Zn", 0.5306, 0.6358, 0.7754], ["O", 0.9717, 0.1225, 0.8594]]}, "structure_after_r2scan": {"lattice_angstrom": [[9.228, 5.328, 0.0], [-9.228, 5.328, 0.0], [0.0, 0.0, 48.439]], "sites_fractional": [["Si", 0.0004, 0.5004, 0.5654], ["Si", 0.1668, 0.8322, 0.566], ["Si", 0.0026, 0.0004, 0.566], ["Si", 0.1665, 0.3319, 0.5643], ["Si", 0.3341, 0.6666, 0.5658], ["Si", 0.336, 0.1682, 0.5668], ["Si", 0.502, 0.5047, 0.5662], ["Si", 0.6667, 0.8358, 0.5653], ["Si", 0.5002, 0.9992, 0.5669], ["Si", 0.6691, 0.3316, 0.5658], ["Si", 0.8342, 0.6658, 0.5648], ["Si", 0.8351, 0.168, 0.566], ["C", 0.1678, 0.667, 0.5528], ["C", 0.3341, 0.0006, 0.5536], ["C", 0.1689, 0.1657, 0.5529], ["C", 0.3345, 0.5003, 0.5528], ["C", 0.4998, 0.8338, 0.553], ["C", 0.5024, 0.3361, 0.5541], ["C", 0.6678, 0.6686, 0.5528], ["C", 0.8358, 0.0015, 0.553], ["C", 0.6668, 0.1648, 0.5532], ["C", 0.8331, 0.4989, 0.5525], ["C", 0.0014, 0.8336, 0.553], ["C", 0.0003, 0.3339, 0.5524], ["Si", 0.1669, 0.6668, 0.5139], ["Si", 0.3334, 1.0, 0.5142], ["Si", 0.167, 0.1659, 0.5139], ["Si", 0.3336, 0.5002, 0.5138], ["Si", 0.4997, 0.8336, 0.5139], ["Si", 0.5003, 0.3339, 0.5143], ["Si", 0.6666, 0.6668, 0.5138], ["Si", 0.8339, 0.0004, 0.514], ["Si", 0.6666, 0.166, 0.5141], ["Si", 0.8331, 0.4995, 0.5137], ["Si", 0.0004, 0.8336, 0.5139], ["Si", 0.9996, 0.3333, 0.5137], ["C", 0.1667, 0.5, 0.5009], ["C", 0.3333, 0.8333, 0.5009], ["C", 0.1667, 1.0, 0.5009], ["C", 0.3333, 0.3333, 0.5009], ["C", 0.5, 0.6667, 0.5009], ["C", 0.5, 0.1667, 0.5009], ["C", 0.6667, 0.5, 0.5009], ["C", 0.8333, 0.8333, 0.5009], ["C", 0.6667, 1.0, 0.5009], ["C", 0.8333, 0.3333, 0.5009], ["C", 0.0, 0.6667, 0.5009], ["C", 0.0, 0.1667, 0.5009], ["Si", 0.1667, 0.5, 0.4618], ["Si", 0.3333, 0.8333, 0.4618], ["Si", 0.1667, 1.0, 0.4618], ["Si", 0.3333, 0.3333, 0.4618], ["Si", 0.5, 0.6667, 0.4618], ["Si", 0.5, 0.1667, 0.4618], ["Si", 0.6667, 0.5, 0.4618], ["Si", 0.8333, 0.8333, 0.4618], ["Si", 0.6667, 1.0, 0.4618], ["Si", 0.8333, 0.3333, 0.4618], ["Si", 0.0, 0.6667, 0.4618], ["Si", 0.0, 0.1667, 0.4618], ["C", 0.1667, 0.6667, 0.4488], ["C", 0.3333, 0.0, 0.4488], ["C", 0.1667, 0.1667, 0.4488], ["C", 0.3333, 0.5, 0.4488], ["C", 0.5, 0.8333, 0.4488], ["C", 0.5, 0.3333, 0.4488], ["C", 0.6667, 0.6667, 0.4488], ["C", 0.8333, 0.0, 0.4488], ["C", 0.6667, 0.1667, 0.4488], ["C", 0.8333, 0.5, 0.4488], ["C", 0.0, 0.8333, 0.4488], ["C", 0.0, 0.3333, 0.4488], ["Si", 0.1667, 0.6667, 0.4098], ["Si", 0.3333, 0.0, 0.4098], ["Si", 0.1667, 0.1667, 0.4098], ["Si", 0.3333, 0.5, 0.4098], ["Si", 0.5, 0.8333, 0.4098], ["Si", 0.5, 0.3333, 0.4098], ["Si", 0.6667, 0.6667, 0.4098], ["Si", 0.8333, 0.0, 0.4098], ["Si", 0.6667, 0.1667, 0.4098], ["Si", 0.8333, 0.5, 0.4098], ["Si", 0.0, 0.8333, 0.4098], ["Si", 0.0, 0.3333, 0.4098], ["C", 1.0, 0.5, 0.3969], ["C", 0.1667, 0.8333, 0.3969], ["C", 0.0, 0.0, 0.3969], ["C", 0.1667, 0.3333, 0.3969], ["C", 0.3333, 0.6667, 0.3969], ["C", 0.3333, 0.1667, 0.3969], ["C", 0.5, 0.5, 0.3969], ["C", 0.6667, 0.8333, 0.3969], ["C", 0.5, 1.0, 0.3969], ["C", 0.6667, 0.3333, 0.3969], ["C", 0.8333, 0.6667, 0.3969], ["C", 0.8333, 0.1667, 0.3969], ["Si", 1.0, 0.5, 0.3578], ["Si", 0.1667, 0.8333, 0.3578], ["Si", 0.0, 0.0, 0.3578], ["Si", 0.1667, 0.3333, 0.3578], ["Si", 0.3333, 0.6667, 0.3578], ["Si", 0.3333, 0.1667, 0.3578], ["Si", 0.5, 0.5, 0.3578], ["Si", 0.6667, 0.8333, 0.3578], ["Si", 0.5, 1.0, 0.3578], ["Si", 0.6667, 0.3333, 0.3578], ["Si", 0.8333, 0.6667, 0.3578], ["Si", 0.8333, 0.1667, 0.3578], ["C", 0.1667, 0.6667, 0.3448], ["C", 0.3333, 0.0, 0.3448], ["C", 0.1667, 0.1667, 0.3448], ["C", 0.3333, 0.5, 0.3448], ["C", 0.5, 0.8333, 0.3448], ["C", 0.5, 0.3333, 0.3448], ["C", 0.6667, 0.6667, 0.3448], ["C", 0.8333, 0.0, 0.3448], ["C", 0.6667, 0.1667, 0.3448], ["C", 0.8333, 0.5, 0.3448], ["C", 0.0, 0.8333, 0.3448], ["C", 0.0, 0.3333, 0.3448], ["H", 0.1667, 0.6667, 0.3227], ["H", 0.3333, 0.0, 0.3227], ["H", 0.1667, 0.1667, 0.3227], ["H", 0.3333, 0.5, 0.3227], ["H", 0.5, 0.8333, 0.3227], ["H", 0.5, 0.3333, 0.3227], ["H", 0.6667, 0.6667, 0.3227], ["H", 0.8333, 0.0, 0.3227], ["H", 0.6667, 0.1667, 0.3227], ["H", 0.8333, 0.5, 0.3227], ["H", 0.0, 0.8333, 0.3227], ["H", 0.0, 0.3333, 0.3227], ["Si", 0.9934, 0.4961, 0.0004], ["Si", 0.165, 0.8314, 0.9987], ["Si", 0.9997, 0.9997, 0.9992], ["Si", 0.1665, 0.3361, 0.0004], ["Si", 0.3299, 0.6656, 0.9997], ["Si", 0.3357, 0.165, 0.0007], ["Si", 0.5, 0.5024, 0.9998], ["Si", 0.6661, 0.8324, 0.9996], ["Si", 0.4976, 0.0026, 0.9999], ["Si", 0.6605, 0.3297, 0.0012], ["Si", 0.8311, 0.6654, 0.9991], ["Si", 0.8334, 0.1644, 0.0004], ["C", 0.1629, 0.6641, 0.0124], ["C", 0.3304, 0.9974, 0.0133], ["C", 0.1675, 0.1672, 0.0121], ["C", 0.3333, 0.5016, 0.0129], ["C", 0.4981, 0.8339, 0.0117], ["C", 0.4975, 0.3341, 0.0134], ["C", 0.6665, 0.667, 0.0129], ["C", 0.833, 0.9982, 0.0128], ["C", 0.6661, 0.1658, 0.0131], ["C", 0.8289, 0.4979, 0.0128], ["C", 0.999, 0.8326, 0.0119], ["C", 0.9987, 0.3327, 0.0132], ["Si", 0.166, 0.6661, 0.0516], ["Si", 0.3324, 0.9991, 0.052], ["Si", 0.1669, 0.1666, 0.0517], ["Si", 0.3335, 0.5004, 0.0519], ["Si", 0.4995, 0.8334, 0.0515], ["Si", 0.4995, 0.3338, 0.0522], ["Si", 0.667, 0.6668, 0.0518], ["Si", 0.8332, 0.9992, 0.0518], ["Si", 0.6666, 0.1663, 0.052], ["Si", 0.8324, 0.4996, 0.0519], ["Si", 0.9997, 0.8332, 0.0514], ["Si", 0.9998, 0.3334, 0.0521], ["C", 0.1667, 0.5, 0.0649], ["C", 0.3333, 0.8333, 0.0649], ["C", 0.1667, 1.0, 0.0649], ["C", 0.3333, 0.3333, 0.0649], ["C", 0.5, 0.6667, 0.0649], ["C", 0.5, 0.1667, 0.0649], ["C", 0.6667, 0.5, 0.0649], ["C", 0.8333, 0.8333, 0.0649], ["C", 0.6667, 1.0, 0.0649], ["C", 0.8333, 0.3333, 0.0649], ["C", 0.0, 0.6667, 0.0649], ["C", 0.0, 0.1667, 0.0649], ["Si", 0.1667, 0.5, 0.104], ["Si", 0.3333, 0.8333, 0.104], ["Si", 0.1667, 1.0, 0.104], ["Si", 0.3333, 0.3333, 0.104], ["Si", 0.5, 0.6667, 0.104], ["Si", 0.5, 0.1667, 0.104], ["Si", 0.6667, 0.5, 0.104], ["Si", 0.8333, 0.8333, 0.104], ["Si", 0.6667, 1.0, 0.104], ["Si", 0.8333, 0.3333, 0.104], ["Si", 0.0, 0.6667, 0.104], ["Si", 0.0, 0.1667, 0.104], ["C", 0.1667, 0.6667, 0.117], ["C", 0.3333, 0.0, 0.117], ["C", 0.1667, 0.1667, 0.117], ["C", 0.3333, 0.5, 0.117], ["C", 0.5, 0.8333, 0.117], ["C", 0.5, 0.3333, 0.117], ["C", 0.6667, 0.6667, 0.117], ["C", 0.8333, 0.0, 0.117], ["C", 0.6667, 0.1667, 0.117], ["C", 0.8333, 0.5, 0.117], ["C", 0.0, 0.8333, 0.117], ["C", 0.0, 0.3333, 0.117], ["Si", 0.1667, 0.6667, 0.1559], ["Si", 0.3333, 0.0, 0.1559], ["Si", 0.1667, 0.1667, 0.1559], ["Si", 0.3333, 0.5, 0.1559], ["Si", 0.5, 0.8333, 0.1559], ["Si", 0.5, 0.3333, 0.1559], ["Si", 0.6667, 0.6667, 0.1559], ["Si", 0.8333, 0.0, 0.1559], ["Si", 0.6667, 0.1667, 0.1559], ["Si", 0.8333, 0.5, 0.1559], ["Si", 0.0, 0.8333, 0.1559], ["Si", 0.0, 0.3333, 0.1559], ["C", 1.0, 0.5, 0.1688], ["C", 0.1667, 0.8333, 0.1688], ["C", 0.0, 0.0, 0.1688], ["C", 0.1667, 0.3333, 0.1688], ["C", 0.3333, 0.6667, 0.1688], ["C", 0.3333, 0.1667, 0.1688], ["C", 0.5, 0.5, 0.1688], ["C", 0.6667, 0.8333, 0.1688], ["C", 0.5, 1.0, 0.1688], ["C", 0.6667, 0.3333, 0.1688], ["C", 0.8333, 0.6667, 0.1688], ["C", 0.8333, 0.1667, 0.1688], ["Si", 1.0, 0.5, 0.2079], ["Si", 0.1667, 0.8333, 0.2079], ["Si", 0.0, 0.0, 0.2079], ["Si", 0.1667, 0.3333, 0.2079], ["Si", 0.3333, 0.6667, 0.2079], ["Si", 0.3333, 0.1667, 0.2079], ["Si", 0.5, 0.5, 0.2079], ["Si", 0.6667, 0.8333, 0.2079], ["Si", 0.5, 1.0, 0.2079], ["Si", 0.6667, 0.3333, 0.2079], ["Si", 0.8333, 0.6667, 0.2079], ["Si", 0.8333, 0.1667, 0.2079], ["C", 0.1667, 0.6667, 0.2209], ["C", 0.3333, 0.0, 0.2209], ["C", 0.1667, 0.1667, 0.2209], ["C", 0.3333, 0.5, 0.2209], ["C", 0.5, 0.8333, 0.2209], ["C", 0.5, 0.3333, 0.2209], ["C", 0.6667, 0.6667, 0.2209], ["C", 0.8333, 0.0, 0.2209], ["C", 0.6667, 0.1667, 0.2209], ["C", 0.8333, 0.5, 0.2209], ["C", 0.0, 0.8333, 0.2209], ["C", 0.0, 0.3333, 0.2209], ["H", 0.1667, 0.6667, 0.243], ["H", 0.3333, 0.0, 0.243], ["H", 0.1667, 0.1667, 0.243], ["H", 0.3333, 0.5, 0.243], ["H", 0.5, 0.8333, 0.243], ["H", 0.5, 0.3333, 0.243], ["H", 0.6667, 0.6667, 0.243], ["H", 0.8333, 0.0, 0.243], ["H", 0.6667, 0.1667, 0.243], ["H", 0.8333, 0.5, 0.243], ["H", 0.0, 0.8333, 0.243], ["H", 0.0, 0.3333, 0.243], ["Zn", 0.1618, 0.6656, 0.6186], ["O", 0.5554, 0.6858, 0.6491], ["Zn", 0.147, 0.491, 0.9469], ["O", 0.0549, 0.1694, 0.6571], ["O", 0.772, 0.9964, 0.8236], ["Zn", 0.8705, 0.6487, 0.887], ["O", 0.4793, 0.7398, 0.853], ["O", 0.4817, 0.8048, 0.9172], ["Zn", 0.3618, 0.6548, 0.6699], ["O", 0.488, 0.1068, 0.823], ["Zn", 0.4979, 0.0233, 0.7367], ["Zn", 0.2512, 0.4783, 0.6212], ["O", 0.3042, 0.5148, 0.6995], ["Zn", 0.8906, 0.9168, 0.883], ["Zn", 0.747, 0.8975, 0.7878], ["Zn", 0.1816, 0.1828, 0.9513], ["Zn", 0.3415, 0.2806, 0.747], ["O", 0.1338, 0.6475, 0.9192], ["O", 0.3596, 0.4116, 0.6455], ["O", 0.4171, 0.4943, 0.9099], ["O", 0.8414, 0.171, 0.6], ["O", 0.8725, 0.2521, 0.8402], ["Zn", 0.3759, 0.7398, 0.7702], ["Zn", 0.8966, 0.8458, 0.7337], ["O", 0.2465, 0.9975, 0.6554], ["Zn", 0.1542, 0.448, 0.7309], ["O", 0.8219, 0.0215, 0.9077], ["Zn", 0.7302, 0.7335, 0.6771], ["O", 0.4859, 0.2939, 0.9241], ["O", 0.64, 0.315, 0.967], ["Zn", 0.0037, 0.2049, 0.8956], ["O", 0.4089, 0.8433, 0.6559], ["Zn", 0.8211, 0.8225, 0.615], ["O", 0.8344, 0.6656, 0.5987], ["O", 0.3798, 0.5915, 0.7943], ["Zn", 0.1876, 0.4078, 0.7922], ["Zn", 0.3089, 0.6221, 0.8324], ["O", 0.5427, 0.2101, 0.659], ["O", 0.0534, 0.1991, 0.8089], ["O", 0.6777, 0.3271, 0.6], ["Zn", 0.5498, 0.8716, 0.6256], ["O", 0.7342, 0.3691, 0.7141], ["O", 0.0056, 0.0125, 0.965], ["O", 0.6378, 0.4866, 0.6407], ["O", 0.018, 0.3759, 0.9113], ["O", 0.4141, 0.3039, 0.8724], ["O", 0.3445, 0.1671, 0.6009], ["O", 0.2629, 0.1179, 0.7711], ["O", 0.3606, 0.0169, 0.9229], ["O", 0.4126, 0.9347, 0.7692], ["Zn", 0.7599, 0.2273, 0.6304], ["Zn", 0.4605, 0.1794, 0.8558], ["Zn", 0.3776, 0.0634, 0.7908], ["O", 0.8818, 0.3588, 0.758], ["Zn", 0.6797, 0.3137, 0.8971], ["Zn", 0.3325, 0.8307, 0.9404], ["O", 0.8069, 0.7411, 0.8586], ["O", 0.1747, 0.5526, 0.6489], ["Si", 0.4822, 0.1511, 0.9445], ["O", 0.2132, 0.5504, 0.8737], ["Zn", 0.0765, 0.9942, 0.6476], ["Zn", 0.7277, 0.9589, 0.735], ["Zn", 0.6878, 0.4052, 0.6759], ["O", 0.3472, 0.163, 0.9663], ["O", 0.7123, 0.052, 0.6525], ["Zn", 0.7228, 0.5219, 0.7338], ["Zn", 0.5008, 0.6735, 0.9452], ["Zn", 0.6613, 0.1115, 0.8362], ["O", 0.5002, 0.5191, 0.6003], ["Zn", 0.5103, 0.2809, 0.624], ["O", 0.8381, 0.1617, 0.9668], ["O", 0.5066, 0.5134, 0.9659], ["Zn", 0.0036, 0.1707, 0.618], ["Zn", 0.6525, 0.4915, 0.9455], ["Zn", 0.4113, 0.6512, 0.8888], ["Zn", 0.5556, 0.0377, 0.6736], ["O", 0.6576, 0.5591, 0.6963], ["O", 0.6681, 0.8322, 0.9657], ["Si", 0.083, 0.5312, 0.8933], ["O", 0.7095, 0.1232, 0.7261], ["O", 0.2073, 0.2013, 0.9113], ["Zn", 0.0695, 0.676, 0.7297], ["Zn", 0.4659, 0.4903, 0.7099], ["O", 0.3274, 0.2687, 0.7047], ["Si", 0.3815, 0.3297, 0.9038], ["O", 0.9729, 0.3495, 0.7074], ["O", 0.169, 0.342, 0.9664], ["O", 0.8439, 0.4096, 0.6518], ["O", 0.001, 0.9994, 0.6004], ["O", 0.8838, 0.5398, 0.8098], ["Zn", 0.828, 0.9926, 0.9469], ["Zn", 0.6156, 0.0057, 0.9047], ["Zn", 0.0135, 0.4866, 0.6754], ["O", 0.1653, 0.823, 0.9649], ["Zn", 0.8259, 0.661, 0.8222], ["O", 0.3324, 0.6643, 0.5999], ["Zn", 0.0838, 0.1235, 0.7739], ["O", 0.9926, 0.8398, 0.9059], ["O", 0.9618, 0.5374, 0.8736], ["Zn", 0.2207, 0.3221, 0.6774], ["O", 0.1618, 0.3214, 0.5978], ["O", 0.4967, 0.9958, 0.6011], ["O", 0.7728, 0.4994, 0.9145], ["O", 0.4108, 0.002, 0.7021], ["O", 0.6389, 0.1725, 0.9275], ["O", 0.9791, 0.4855, 0.9659], ["Zn", 0.1788, 0.9832, 0.9133], ["Si", 0.8282, 0.3009, 0.7274], ["Zn", 0.9573, 0.46, 0.8369], ["O", 0.1259, 0.52, 0.8138], ["O", 0.8764, 0.8647, 0.6523], ["O", 0.4868, 0.0191, 0.9663], ["O", 0.6661, 0.8386, 0.599], ["O", 0.1724, 0.616, 0.7533], ["O", 0.8288, 0.6556, 0.9653], ["Si", 0.519, 0.5333, 0.6341], ["O", 0.9975, 0.5063, 0.5991], ["Zn", 0.6516, 0.765, 0.8401], ["O", 0.1685, 0.8289, 0.6004], ["Zn", 0.001, 0.525, 0.781], ["Zn", 0.3295, 0.9908, 0.6196], ["Zn", 0.2512, 0.844, 0.6784], ["Zn", 0.8321, 0.5115, 0.6194], ["Zn", 0.3763, 0.1511, 0.6839], ["O", 0.5293, 0.4678, 0.7486], ["Zn", 0.8588, 0.0337, 0.6724], ["O", 0.1847, 0.3258, 0.7564], ["Zn", 0.9932, 0.683, 0.9432], ["Zn", 0.8154, 0.3085, 0.9478], ["O", 0.8077, 0.9022, 0.7042], ["O", 0.5904, 0.8047, 0.7587], ["O", 0.8988, 0.9829, 0.7599], ["O", 0.6979, 0.7096, 0.8044], ["Si", 0.9322, 0.1416, 0.8329], ["O", 0.3243, 0.6604, 0.9652], ["O", 0.6111, 0.1435, 0.8741], ["O", 0.9076, 0.6856, 0.7438], ["O", 0.0861, 0.6814, 0.6914], ["Zn", 0.5467, 0.6058, 0.776], ["O", 0.9902, 0.1021, 0.8612]]}, "definitions": "The barrier for holes is the channel's valence edge less the insulator's, and that for electrons is the insulator's conduction edge less the channel's. By our own rule, the glass's valence edge passes over one filled level for every 20 anions, which in oxides usually puts it 0.2 to 0.7 eV under the highest, and with nitrogen can put it further. Its conduction edge passes over up to as many empty levels that are spread over fewer than ten atoms.", "run_times": ["r²SCAN and HSE06 on the channel's crystal (8 atoms): 8 s on 16 vCPUs (Intel Xeon).", "melt, quench and vibrations of the glass with PET-MAD, 6 runs (137 atoms): 2,350 to 3,089 s each on 4 vCPUs (AMD EPYC).", "r²SCAN relaxation of the glass in the DFT code, 6 runs (137 atoms): 147 to 1,502 s each on 16 vCPUs (AMD EPYC, Intel Xeon).", "levels of the glass in the DFT code, once with HSE06 and twice with dielectric-dependent PBE0, 6 runs (137 atoms): 474 to 1,198 s each on 16 vCPUs (AMD EPYC, Intel Xeon).", "melt and quench of the insulator on the channel with PET-MAD, 10 runs (308 atoms): 936 to 1,914 s each on 16 vCPUs (AMD EPYC, Intel Xeon).", "r²SCAN relaxation of the stack in the DFT code, 10 runs (404 atoms): 224 to 579 s each on 16 vCPUs (AMD EPYC, Intel Xeon)."]}